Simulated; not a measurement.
{"formula": "VMn2NiP2", "space_group": "Pmc2_1", "property": "altermagnetism and spin splitting", "method": {"name": "r²SCAN", "program": "dft", "known_error": "Its classing of a given order agreed with a second analysis for all 137 antiferromagnets in our tests, so it is as sure as the calculated order and structure."}, "notes": ["The remaining notes are on the crystal's structure and ground state.", "A non-collinear magnetic order, of which none was calculated, may be lower.", "r²SCAN can give a metal moments that are too large, or that the real one lacks, and can choose the wrong order.", "r²SCAN's large moments on Mn made several metals' volumes over 5% too large in our tests."], "caution": "The crystal's structure or ground state is in some doubt; see the notes after the results.", "values": {"is_altermagnet": false, "largest_spin_moment_within_a_sphere_μB": 3.53, "best_other_order_less_best_altermagnet_meV_per_magnetic_atom": -23}, "structure": {"cell": {"a": 3.563, "b": 6.868, "c": 5.994}, "sites": [["V", "2a", 0, 0.0779, 0], ["Mn", "2a", 0, 0.3097, 0.3953], ["Mn", "2b", 0.5, 0.4231, 0.0623], ["Ni", "2b", 0.5, 0.1801, 0.6742], ["P", "2a", 0, 0.3718, 0.7697], ["P", "2b", 0.5, 0.1224, 0.2967]], "relaxed_in": "r²SCAN", "starting_structure": "a calculated one, made by putting other elements into a structure from the Materials Project or the Crystallography Open Database and relaxing it with the learned potential PET-OMat"}, "ground_state": {"method": "r²SCAN", "program": "dft", "energy_above_hull_meV_per_atom": 16, "magnetic_order": "antiferromagnetic"}, "notes_on_the_results": {"notes": ["In the calculated order, spins are opposed in all of the Mn1–V pairs at 2.74 Å and in half of the Mn1–Mn2 pairs at 2.75 Å. An element's sites are numbered as they come in the structure. The real crystal's pattern can be another.", "It isn't an altermagnet, since a translation takes one spin's atoms to the other's, which makes the two spins' bands the same at every k-point. Of the orders that were searched, the best altermagnet lies 23 meV per V or Mn atom higher. That compares the best order of each sort on the structure and k-points of the search's rougher runs, and so leaves out what each gains by relaxing.", "The remaining notes are on the crystal's structure and ground state.", "In its magnetic order, a distortion strains the crystal by up to 0.4% and shifts atoms by up to 0.04 Å, which is averaged out in the structure that is given.", "The ground state's bands, in r²SCAN, touch or overlap only slightly, and that functional can close a real gap."]}}